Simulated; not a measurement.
{"formula": "Tl3Tm3NpS8", "space_group": "R-3m", "property": "magnetic ground state among collinear orders", "method": {"name": "r²SCAN+rVV10", "program": "our DFT code", "known_error": "On compounds of Ce, Yb and the actinides in our tests, it told rightly whether a magnet has a net moment or is an antiferromagnet in 29 of 41, and gave moments to 30 of 43 that have no magnetic order."}, "notes": ["The moments are spins alone, and a site's is that within a sphere whose radius is about 0.4 of its atom's shortest bond.", "The values with spin–orbit coupling rest on a further run, with no atom moved and the spins started along c. All the others leave it out. That run, and the one without it on the same k-points, are VASP's in r²SCAN, since our DFT code can't add it with our PAW files that hold 4f electrons in the core. VASP's hold them there too. A small change in an actinide's spin doesn't show that the coupling matters little.", "Tm is calculated as trivalent, with its 4f electrons held in the core, so their moment and levels are left out. Its PAW file is pslibrary's, regenerated with an added f projector that was set by agreement with VASP.", "Tm's empty 4f level may really lie below the conduction band, and narrow the gap.", "A partly filled 5f shell has several states in r²SCAN, and a calculation can end in one that is up to 0.1 eV per atom above the lowest, with another gap and another ranking of the magnetic orders.", "The moments on neptunium are the spins alone, without the orbital moment, which opposes the spin and is usually as large or larger. The real moments on neptunium, and their order, may be quite different, or they may vanish.", "r²SCAN puts the filled 5f levels of neptunium too high and the empty ones too low, so the real gap may be much wider than r²SCAN's.", "With spin–orbit coupling a gap in r²SCAN+rVV10 is usually too narrow, so it needn't be nearer the real one than the gap without.", "The ground state's values with spin–orbit coupling are our DFT code's without it, plus the changes that VASP finds in r²SCAN, since our DFT code can't add it with our PAW files that hold 4f electrons in the core.", "The nearest spins form triangles, whose three spins can't all be opposed. So a non-collinear order, which this search leaves out, may be lower."], "caution": "Some of these results are doubtful; see the notes after them.", "structure": {"cell": {"a": 7.857, "c": 22.444}, "sites": [["Tl", "9d", 0.5, 0, 0.5], ["Tm", "9e", 0.5, 0, 0], ["Np", "3a", 0, 0, 0], ["S", "6c", 0, 0, 0.2683], ["S", "18h", 0.1665, 0.8335, 0.0653]], "relaxed_in": "r²SCAN+rVV10", "starting_structure": "a calculated one from the Alexandria database"}, "values": {"magnetic_order_without_4f_moments": "antiferromagnetic", "kind_of_order_is_decided_in_this_method": true, "net_moment_without_4f_moments_μB_per_formula_unit": 0.0, "site_moments_without_4f_moments_μB": {"Np": [2.93, -2.93]}, "with_spin_orbit": {"sizes_of_spin_moments_without_4f_moments_μB": {"Np": 2.8}}, "without_it_on_the_same_k_points": {"sizes_of_spin_moments_without_4f_moments_μB": {"Np": 2.93}}, "list_of_orders": [{"order": "the ground state's order (spins opposed in 2/3 of the Np–Np pairs at 7.85 Å and 1/3 at 8.75 Å)", "energy_meV_per_magnetic_atom": -405}, {"order": "spins opposed in 2/3 of the Np–Np pairs at 7.85 Å and 2/3 at 8.75 Å", "energy_meV_per_magnetic_atom": -404}, {"order": "parallel spins", "energy_meV_per_magnetic_atom": 0}, {"order": "spins opposed in none of the Np–Np pairs at 7.85 Å and all at 8.75 Å", "energy_meV_per_magnetic_atom": 0.1}]}, "ground_state": {"method": "r²SCAN+rVV10", "program": "our DFT code", "energy_above_hull_meV_per_atom": 20}, "notes_on_the_results": {"notes": ["By their coarse meshes of k-points, the list's energies can be several meV off.", "Spins are opposed in 2/3 of the Np–Np pairs at 7.86 Å and in 1/3 at 8.75 Å. The spins form alternating (101) layers, 6.5 Å apart. With its spins parallel, the net moment is 3.00 μB per formula unit, which counts the spin outside the spheres too.", "This is the lowest state found from seven collinear starts. The list's distances and energies, per Np, are from rougher runs with fewer k-points, on the structure relaxed from parallel spins. With the two compared states relaxed and with the full k-points, this state lies 0.6 meV per Np below parallel spins. The list leaves out the state without moments, which lies at +1787. In the list, the states at 0 and +0.1 are metals.", "The starting structure's symmetry leaves electrons in a partly filled degenerate level, which this order's lower symmetry splits. Parallel spins weren't found with the same distortion, so the small difference between the two may hold more than a coupling of the spins.", "Spin–orbit coupling, which the search of orders leaves out, splits an f shell's levels by itself, so the real crystal may gain nothing by distorting.", "The list's differences are far larger than the final runs', so its states probably have other fillings of the orbitals, and those differences aren't couplings of the spins.", "The ground state's band edges weren't searched for again with spin–orbit coupling, so its gap with that may be too wide."]}}